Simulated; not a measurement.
{"formula": "Tl2LaAcSe4", "space_group": "P2/m", "property": "band gap", "method": {"name": "HSE06, without phonons or spin–orbit coupling, but for the values that name the coupling", "program": "dft", "known_error": "In our tests on 150 semiconductors to which it gave 1 to 4 eV, HSE06 missed the measured gap by 0.3 eV on average, and was up to about 1 eV too narrow in ionic ones."}, "notes": ["The change that spin–orbit coupling makes to the gap is from HSE06 made self-consistent with it.", "Coordinates of k are in the reciprocal axes of the conventional cell."], "structure": {"cell": {"a": 7.734, "b": 4.464, "c": 8.015, "beta": 108.75}, "sites": [["Tl", "1a", 0, 0, 0], ["Tl", "1e", 0.5, 0.5, 0], ["La", "1f", 0, 0.5, 0.5], ["Ac", "1g", 0.5, 0, 0.5], ["Se", "2m", 0.232, 0, 0.7164], ["Se", "2n", 0.2529, 0.5, 0.28]], "relaxed_in": "r²SCAN+rVV10", "starting_structure": "a calculated one from the Alexandria database"}, "values": {"band_gap_eV": 2.18, "gap_type": "indirect", "valence_top_at": "zone-boundary point k = (0, 0, 0.5)", "conduction_bottom_at": "zone-boundary point k = (0.5, 0.5, −0.5)", "least_direct_gap_eV": 2.42, "least_direct_gap_at": "zone-boundary point k = (0, 0, 0.5)", "band_gap_with_spin_orbit_eV": 2.15, "least_direct_gap_with_spin_orbit_eV": 2.34}, "ground_state": {"method": "r²SCAN+rVV10", "program": "dft", "energy_above_hull_meV_per_atom": 18, "band_gap_eV": 1.91, "band_gap_with_spin_orbit_eV": 1.89, "magnetic_order": "none"}, "run_times": {"this_property": ["HSE06 single point with band energies, 2 runs (8 atoms): 14 s (45 k-points, bands at 7 k-points) and 16 s (18 k-points, bands at 2 k-points) on 16 vCPUs.", "HSE06+SOC single point with band energies (8 atoms, 18 k-points, bands at 2 k-points): 3.3 min on 32 vCPUs (AMD EPYC).", "Together these used 1.9 vCPU-hours."]}}